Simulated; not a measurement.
{"formula": "LaInBi3", "space_group": "P2_1/m", "property": "optical response and colour of a metal", "method": {"name": "r²SCAN+rVV10", "program": "dft", "known_error": "In our tests on 21 metals, its reflectance near 633 nm missed the measured one by 4 percentage points in the median, but by 19 to 28 in copper, TiN and AuAl₂, and in an earlier test by 38 in VN."}, "notes": ["The spectrum is that of independent particles, without local fields or spin–orbit coupling. The free electrons' damping isn't calculated, but taken as 0.1 eV. The transitions between bands are smeared by 0.1 eV, and their lifetimes, which would smooth peaks and dips, are left out.", "A reflectance is a flat surface's at normal incidence, and the colour is that of its mirror reflection in daylight. They and ε are means over polarisations. The film is free-standing and has that mean ε, and the sunlight is AM1.5G. The sphere is far smaller than the wavelength, and a value for a range is a mean over photon energy.", "r²SCAN+rVV10 misplaces the f levels of La, so the transitions from or to them are unreliable.", "The lowest plasmon is taken as the first energy at which ε₁ rises through zero with an ε₂ under 2, or under 5 if that zero is sharp. The strongest peak of energy loss can lie far higher. Over 8 eV ε₁ often grazes zero, so the plasmon can be many eV wide, and another zero could have counted. Its energy hasn't been tested against measurement."], "values": {"unscreened_plasma_energy_of_free_electrons_eV": 2.96, "least_unscreened_plasma_energy_over_polarisations_eV": 1.93, "polarisation_of_plasmon_and_onset": "in the direction in which the crystal conducts best", "lowest_plasmon_eV": 12.47, "interband_onset_eV": null, "reflectance_percent": {"450 nm": 60, "550 nm": 61, "633 nm": 61, "650 nm": 60}, "permittivity_at_633_nm": {"ε1": -2.1, "ε2": 29}, "interband_ε2": {"0.5 eV": 70, "0.75 eV": 47, "1 eV": 50, "1.25 eV": 40, "1.5 eV": 34, "2 eV": 28, "3 eV": 17, "5 eV": 5.2}, "plasmonic_quality_−ε1/ε2_at_633_nm": 0.07, "colour_CIELAB": {"L*": 83, "a*": -1, "b*": 1, "C*": 1}, "sunlight_absorbed_by_an_opaque_piece_percent": 37, "daylight_through_a_10_nm_film_percent": 16, "width_of_hyperbolic_range_eV": 0.0, "absorption_of_a_small_sphere_in_water_um2_per_um3": {"400 to 700 nm": 12, "700 to 1350 nm": 3.9}, "mean_interband_ε2_from_800_to_2500_nm": 46}, "structure": {"cell": {"a": 6.194, "b": 6.709, "c": 8.009, "beta": 104.19}, "sites": [["La", "2e", 0.2273, 0.25, 0.3723], ["In", "2e", 0.372, 0.25, 0.8128], ["Bi", "2a", 0, 0, 0], ["Bi", "2e", 0.6666, 0.25, 0.1828], ["Bi", "2e", 0.7988, 0.25, 0.5891]], "relaxed_in": "r²SCAN+rVV10", "starting_structure": "a calculated one from the Alexandria database"}, "ground_state": {"method": "r²SCAN+rVV10", "program": "dft", "energy_above_hull_meV_per_atom": 122, "magnetic_order": "none"}, "notes_on_the_results": {"notes": ["The free electrons' plasma energy is 2.96 eV (4.0 along b, 2.6 at 5° from c and 1.9 nearly perpendicular to the bc plane). The plasmon is given for light polarised in the direction in which the crystal conducts best. With the transitions between bands, the lowest plasmon lies at 12.47 eV, where that polarisation's ε₁ rises through zero and ε₂, with the free electrons' part, is 0.62.", "For light polarised in the direction in which the crystal conducts best, the ε₂ of the transitions between bands is already over 1 at 0.3 eV, the lowest energy that is looked at, so no onset is given. A clear window, in which it stays under 1 just above the plasmon, is looked for only where the plasmon lies under 5 eV.", "At 633 nm, by axis, ε is −9.2 + 35i at 3° from c, −4.2 + 24i along b and 7.1 + 28i nearly perpendicular to the bc plane. Depending on the polarisation, the reflectance runs from 56 to 67%, a contrast of 11 points.", "The absorption of a small sphere of it in water has no strong, clear peak between 0.5 and 5 eV, but rises to 82 μm² per μm³ by 5 eV. The sphere's plasmon needs ε₁ near −3.5 and a small ε₂.", "From 0.3 eV, the lowest energy that is looked at, to 2.32 eV, ε₁ is negative for one polarisation and positive for another. But to count as hyperbolic it has to be larger in size than ε₂ in both, and no such range is 0.05 eV wide. Within that stretch it comes nearest at 0.60 eV, where ε is −56 + 68i along b and 28 + 31i perpendicular to the bc plane."]}, "run_times": {"this_property": ["r²SCAN+rVV10 single point with independent-particle optics (10 atoms, 200 k-points, 100-point k-mesh for the optics, 181 bands, k·p interpolation between the k-points): 77 s on 16 vCPUs (Intel Xeon)."]}}